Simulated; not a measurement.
{"series": "Al(N(CH3)2)2(EtCp)* (EtCp is ethylcyclopentadienyl, C7H9), on the clean faces of conductors", "what_changes": "the face", "about": "These values are gathered from the members' own records, and the series may have further members that aren't given here. A pair of members is compared in the methods that have both. The methods disagree on it if two put it in opposite orders, each by more than any stated margin, and it's otherwise too close to tell if one is within that margin. Signs are counted likewise. A percentage is null where the mean size is within the margin. Agreement between methods doesn't show that they're right.", "quantities": [{"quantity": "the energy of Al(N(CH3)2)2(EtCp)(g) → Al(N(CH3)2)2(EtCp)*, in eV", "methods_and_checks": ["Plane-wave PAW DFT. rev-vdW-DF2 made the structures and vibrations, from starts that learned potentials proposed, and r²SCAN+rVV10, optB88-vdW and RPBE are single points on those structures. optB88-vdW is close kin to rev-vdW-DF2, so their agreement shows little, and RPBE has no dispersion, so it binds large fragments too weakly. A star marks what is adsorbed. Each fragment is alone in its cell on a clean face, where a film that grows is crowded and rough. Energies are electronic, with no zero-point energy unless they say so. Against 9 binding energies of H, O and small molecules on Ru, Rh and Ir, derived from measurements, the mean absolute error was 0.33 eV (29% of the mean size) in rev-vdW-DF2, 0.49 (43%) in r²SCAN+rVV10, 0.33 (29%) in optB88-vdW and 0.29 (25%) in RPBE. In rev-vdW-DF2, all of them were too strong. RPBE's error is mostly that of NH₃ and two alkanes, which it binds too weakly or not at all. In rev-vdW-DF2, 7 differences between them of over 0.2 eV (0.61 on average) were 25% off, and 100% had the right sign. So rev-vdW-DF2 missed our pass mark (0.2 eV and 25%, with differences under 50% off and 85% right in sign). Trends between faces are barely tested. No measured case had a halogen, a precursor or a large ligand, or was on Mo or a compound. In all 26 whole reactions that were checked against tabulated enthalpies (of metal halides, carbonyls and RuO₄), all four methods put the way from the gaseous precursor to the film too far uphill, by a mean 1.6 to 1.9 eV a molecule (47% to 57% of the mean size). Their spread doesn't show this error, and how it's shared among the steps is unknown."], "members": [{"member": "CoAl(110)", "note": "It has a ring that lies on the slab, and holds its Al by only one carbon, so it's well on the way to splitting.", "rev-vdW-DF2": -3.4, "r²SCAN+rVV10": -3.91, "optB88-vdW": -3.2, "RPBE": -0.64}, {"member": "IrAl(110)", "note": "It has a ring that lies on the slab, and holds its Al by only one carbon, so it's well on the way to splitting.", "rev-vdW-DF2": -3.6, "r²SCAN+rVV10": -4.18, "optB88-vdW": -3.36, "RPBE": -1.0}, {"member": "NiAl(100)", "note": "It has a ring that lies on the slab, and holds its Al by only one carbon, so it's well on the way to splitting. In DFT 1 of its 5 starts didn't stay whole, and the lowest of those became Al(N(CH3)2)2* + (EtCp)*, so this minimum may be a high and short-lived one, whose energy is no guide to how strongly the face binds it.", "rev-vdW-DF2": -4.28, "r²SCAN+rVV10": -4.5, "optB88-vdW": -4.38, "RPBE": -1.73}, {"member": "NiAl(110)", "rev-vdW-DF2": -2.58, "r²SCAN+rVV10": -2.76, "optB88-vdW": -2.73, "RPBE": -0.32}, {"member": "Ni₂Al₃(10-11)", "note": "It has a ring that lies on the slab, and holds its Al by only one carbon, so it's well on the way to splitting.", "rev-vdW-DF2": -3.42, "r²SCAN+rVV10": -3.56, "optB88-vdW": -3.48, "RPBE": -1.21}, {"member": "RuAl(100)", "note": "It has a ring that lies on the slab, and holds its Al by only one carbon, so it's well on the way to splitting.", "rev-vdW-DF2": -3.29, "r²SCAN+rVV10": -3.27, "optB88-vdW": -3.36, "RPBE": -0.96}, {"member": "RuAl(110)", "note": "It has a ring that lies on the slab, and holds its Al by only one carbon, so it's well on the way to splitting.", "rev-vdW-DF2": -4.19, "r²SCAN+rVV10": -4.58, "optB88-vdW": -4.02, "RPBE": -1.11}], "agreement": {"margin": 0.05, "all methods but RPBE": {"on_each_member's_sign": {"agree": 7, "disagree": 0}, "on_each_pair's_order": {"agree": 16, "disagree": 4, "too_close_to_tell": 1}}, "all methods": {"on_each_member's_sign": {"agree": 7, "disagree": 0}, "on_each_pair's_order": {"agree": 15, "disagree": 5, "too_close_to_tell": 1}}, "r²SCAN+rVV10 against rev-vdW-DF2": {"on_each_member's_sign": {"agree": 7, "disagree": 0}, "on_each_pair's_order": {"agree": 19, "disagree": 1, "too_close_to_tell": 1}, "mean_difference": -0.286, "mean_absolute_difference_as_percent_of_the_mean_size": 8.2, "mean_absolute_difference_in_changes_between_members_as_percent_of_their_mean_size": 38.7}, "optB88-vdW against rev-vdW-DF2": {"on_each_member's_sign": {"agree": 7, "disagree": 0}, "on_each_pair's_order": {"agree": 17, "disagree": 2, "too_close_to_tell": 2}, "mean_difference": 0.0329, "mean_absolute_difference_as_percent_of_the_mean_size": 4.0, "mean_absolute_difference_in_changes_between_members_as_percent_of_their_mean_size": 28.3}, "RPBE against rev-vdW-DF2": {"on_each_member's_sign": {"agree": 7, "disagree": 0}, "on_each_pair's_order": {"agree": 16, "disagree": 3, "too_close_to_tell": 2}, "mean_difference": 2.54, "mean_absolute_difference_as_percent_of_the_mean_size": 71.8, "mean_absolute_difference_in_changes_between_members_as_percent_of_their_mean_size": 54.6}}}]}